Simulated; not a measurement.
{"formula": "Nb2PdSe6", "space_group": "C2/m", "property": "surface energy and work function", "of": {"face": "(1 0 -1)", "termination": "Se, with Se at 1.07 Å and Nb at 1.18 Å beneath it as cut"}, "method": {"name": "r²SCAN+rVV10 on a slab", "program": "dft", "known_error": "In our r²SCAN tests, work functions were 0.2 eV too low on average and up to 0.7 (37 faces of 16 crystals), and five elements' mean surface energies within 21% of measurement; compounds' are untested."}, "notes": ["The surface stress is rough: in our test on one face of a metal, it went from 0.8 to 1.9 N/m with the mesh and the thickness.", "Layers, chains or molecules can stay where the learned potential left them, with forces under the limit, so the outer atoms' moves are unsure.", "The cut breaks 4.8 Nb–Se (2.74 Å) bonds per nm², besides 4.8 Se–Se (3.22 Å) contacts, for the two new faces together.", "The slab is bare and stoichiometric. A learned potential (PET-OMat) chose its cut and starting positions, from which r²SCAN+rVV10 relaxed it. A reconstruction may have been missed, and no other thickness was tried."], "values": {"surface_energy_J_per_m2": 0.36, "work_function_eV": 5.43, "tensile_surface_stress_averaged_over_directions_N_per_m": 0.8, "outer_atoms_move_out_from_slab_middle_A": {"Se": -0.02}}, "structure": {"cell": {"a": 12.599, "b": 3.386, "c": 10.472, "beta": 116.52}, "sites": [["Pd", "2a", 0, 0, 0], ["Nb", "4i", 0.3207, 0, 0.7111], ["Se", "4i", 0.0064, 0, 0.2382], ["Se", "4i", 0.2173, 0, 0.1249], ["Se", "4i", 0.3401, 0, 0.4604]], "relaxed_in": "r²SCAN+rVV10", "starting_structure": "a calculated one, made by putting other elements into a structure from the Materials Project or the Crystallography Open Database and relaxing it with the learned potential PET-OMat", "slab": {"atoms": 27, "thickness_A": 14.4, "surface_cell": {"a": 3.39, "b": 12.27, "gamma": 90.0}}}, "ground_state": {"method": "r²SCAN+rVV10", "program": "dft", "energy_above_hull_meV_per_atom": 0, "magnetic_order": "none"}, "run_times": {"this_property": ["The learned potential PET-OMat, first guess at the structure, which DFT may not use (9 atoms): 10 s on 4 vCPUs (Intel Xeon).", "The learned potential PET-OMat, screening and relaxations of candidate slabs, 3 runs (at most 112 atoms): from 37 s (1 face) to 5.0 min (15 faces) on 16 vCPUs (AMD EPYC), summing to 6.7 min.", "r²SCAN+rVV10 relaxation in a fixed cell (27 atoms, 44 k-points, cell with vacuum, 4 steps): 73 s on 16 vCPUs (AMD EPYC).", "r²SCAN+rVV10 single point, 2 runs: 3.2 min (9 atoms, 1,056 k-points) and 3.2 min (27 atoms, 96 k-points, cell with vacuum) on 4 vCPUs (Intel Xeon).", "r²SCAN+rVV10 relaxation in a fixed cell, 2 runs (cell with vacuum): 71 s (36 atoms, 22 k-points, 8 steps) and 72 s (27 atoms, 33 k-points, 6 steps) on 16 vCPUs.", "r²SCAN+rVV10 single point, 4 runs: from 19 s (9 atoms, 1,120 k-points) to 1.9 min (36 atoms, 48 k-points, cell with vacuum) on 16 vCPUs, summing to 4.2 min.", "Together these used 4.3 vCPU-hours.", "These runs were for 3 cuts of its faces together."]}}